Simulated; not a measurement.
{"formula": "Pd6Si5", "space_group": "P2_1/m", "property": "electric field gradients and quadrupole couplings", "method": {"name": "r²SCAN", "program": "our DFT code", "known_error": "In our tests on 74 crystals, 83 quadrupole couplings of various elements lay typically 10% from the measured ones, and within 25% four times in five, though small ones can be far off."}, "notes": ["The gradients are for atoms at rest. Vzz is the tensor's principal value of largest size. A coupling is the size of eQVzz/h, for the isotope's tabulated quadrupole moment Q (Stone, IAEA, INDC(NDS)-0833, 2021). A site's number counts its element's sites in the structure's order."], "caution": "Some of these results are doubtful; see the notes after them.", "structure": {"cell": {"a": 6.273, "b": 3.379, "c": 15.561, "beta": 93.54}, "sites": [["Pd", "2e", 0.0157, 0.25, 0.0726], ["Pd", "2e", 0.3549, 0.25, 0.948], ["Pd", "2e", 0.5117, 0.25, 0.7802], ["Pd", "2e", 0.6909, 0.25, 0.4967], ["Pd", "2e", 0.7839, 0.25, 0.3211], ["Pd", "2e", 0.8384, 0.25, 0.6708], ["Si", "2e", 0.0569, 0.25, 0.4373], ["Si", "2e", 0.1747, 0.25, 0.2169], ["Si", "2e", 0.4497, 0.25, 0.62], ["Si", "2e", 0.7221, 0.25, 0.9275], ["Si", "2e", 0.735, 0.25, 0.1662]], "relaxed_in": "r²SCAN", "starting_structure": "a guess, made by putting other elements into another crystal's structure, and relaxing or resizing it with learned potentials"}, "values": {"sites": {"Pd1": {"Vzz_1e21_V_per_m2": -3.3, "asymmetry": 0.24, "Vzz_axis": "towards a neighbouring Si", "isotope": "105Pd", "quadrupole_coupling_size_MHz": 52.7, "highest_NQR_line_MHz": 15.6}, "Pd2": {"Vzz_1e21_V_per_m2": 4.94, "asymmetry": 0.41, "Vzz_axis": "along b", "isotope": "105Pd", "quadrupole_coupling_size_MHz": 78.8, "highest_NQR_line_MHz": 22.9}, "Pd3": {"Vzz_1e21_V_per_m2": 6.03, "asymmetry": 0.34, "Vzz_axis": "along b", "isotope": "105Pd", "quadrupole_coupling_size_MHz": 96.2, "highest_NQR_line_MHz": 28.2}, "Pd4": {"Vzz_1e21_V_per_m2": 4.36, "asymmetry": 0.97, "isotope": "105Pd", "quadrupole_coupling_size_MHz": 69.6, "highest_NQR_line_MHz": 18.5}, "Pd5": {"Vzz_1e21_V_per_m2": -3.4, "asymmetry": 0.09, "Vzz_axis": "at 13° to its shortest bond (to Si)", "isotope": "105Pd", "quadrupole_coupling_size_MHz": 54.3, "highest_NQR_line_MHz": 16.3}, "Pd6": {"Vzz_1e21_V_per_m2": -2.87, "asymmetry": 0.66, "Vzz_axis": "at 67° to its shortest bond (to Si)", "isotope": "105Pd", "quadrupole_coupling_size_MHz": 45.9, "highest_NQR_line_MHz": 12.8}, "Si1": {"Vzz_1e21_V_per_m2": -2.02, "asymmetry": 0.23}, "Si2": {"Vzz_1e21_V_per_m2": -3.47, "asymmetry": 0.45}, "Si3": {"Vzz_1e21_V_per_m2": -3.37, "asymmetry": 0.34}, "Si4": {"Vzz_1e21_V_per_m2": -3.84, "asymmetry": 0.26}, "Si5": {"Vzz_1e21_V_per_m2": -4.99, "asymmetry": 0.33}}}, "ground_state": {"method": "r²SCAN", "program": "our DFT code", "energy_above_hull_meV_per_atom": 26, "magnetic_order": "none"}, "notes_on_the_results": {"notes": ["By Löwdin's projections, Pd2's d orbitals hold 9.26 electrons, and dxy + dx²−y² − (dxz + dyz)/2 − dz² is −0.03, with z along the axis of Vzz; Pd3's d orbitals hold 9.22 electrons, and dxy + dx²−y² − (dxz + dyz)/2 − dz² is −0.04, with z along the axis of Vzz; Pd4's d orbitals hold 9.20 electrons, and dxy + dx²−y² − (dxz + dyz)/2 − dz² is −0.06, with z along the axis of Vzz. These counts move charge from anions to cations, so they compare only between sites with like neighbours, and to about 0.03 electron. A positive imbalance makes Vzz more positive, but uneven p orbitals, which aren't counted, often outweigh it.", "The gradient at Pd1, Pd2, Pd3, Pd4, Pd5 and Pd6 is what is left of large parts that cancel. In our repeats of gradients over 0.3 × 10²¹ V/m² that passed our other checks, our DFT code's and VASP's sizes differed by over a quarter at 3 of 36 sites of Pd and 12 of 55 of Pt.", "At Si1, Si2, Si3, Si4 and Si5, a coarser mesh of k-points may change the gradient by up to a quarter, or by 0.04 × 10²¹ V/m² where it is small.", "Where the asymmetry is near 1, Vzz's sign and axis say little."]}, "run_times": {"this_property": ["Our DFT code, r²SCAN single point with electric field gradients, 2 runs (22 atoms): 23 s (280 k-points) and 36 s (546 k-points) on 16 vCPUs (AMD EPYC).", "Our DFT code, r²SCAN single point (22 atoms, 280 k-points): 39 s on 16 vCPUs (AMD EPYC).", "Together these used 26 vCPU-minutes."]}}